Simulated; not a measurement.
{"formula": "Rb3Ce2PuSe6", "space_group": "C2/m", "property": "refractive index and optical absorption", "method": {"name": "r²SCAN+rVV10 by independent particles, moved to HSE06's gap, without excitons, local fields, phonons or spin–orbit coupling", "program": "dft", "known_error": "We have no test on magnets, and in our tests on 54 other crystals with direct gaps over 1.2 eV, it missed the refractive index measured below the gap by 3% on average."}, "notes": ["Spin–orbit coupling, which is left out, splits a partly filled f shell, and may change the gap and this spectrum markedly.", "The onsets share the error of HSE06's gap. We have no test on such magnets, and in our tests on four magnetic dioxides of actinides HSE06 missed the measured gap by 0.3 eV on average.", "Coordinates of k are in the reciprocal axes of the conventional cell.", "The remaining notes are on the crystal's structure and ground state.", "r²SCAN leaves the 4f electron of trivalent Ce at the Fermi level, which can make an insulator a metal. A partly filled 4f shell has several states in r²SCAN, and a calculation can end in one that is up to 0.1 eV per atom above the lowest.", "A partly filled 5f shell has several states in r²SCAN, and a calculation can end in one that is up to 0.1 eV per atom above the lowest, with another gap and another ranking of the magnetic orders.", "r²SCAN puts the filled 5f levels of plutonium too high and the empty ones too low, so the real gap may be much wider than r²SCAN's.", "r²SCAN+rVV10 can choose the wrong magnetic order, or give one to a crystal that really has none."], "caution": "Some of these results are doubtful; see the notes after them.", "values": {"refractive_index_at_long_wavelengths": 2.07, "electronic_permittivity": 4.28, "refractive_index_at_589_nm": 2.14, "refractive_index_at_589_nm_by_polarisation": {"perpendicular to the ab plane": 2.04, "along b": 2.18, "along a": 2.19}, "birefringence_at_long_wavelengths": 0.124, "birefringence_at_589_nm": 0.153, "abbe_number": null, "onset_of_direct_absorption_at_1_per_μm_eV": 2.79, "onset_above_band_gap_eV": 0.34, "onset_of_direct_absorption_at_10_per_μm_eV": 4.57, "direct_absorption_at_589_nm_per_μm": 0, "efficiency_of_an_ideal_solar_cell_0.5_μm_thick_by_direct_absorption_percent": 3.2}, "structure": {"cell": {"a": 7.583, "b": 13.083, "c": 8.261, "beta": 107.78}, "sites": [["Rb", "2a", 0, 0, 0], ["Rb", "4g", 0, 0.3323, 0], ["Ce", "4h", 0, 0.1664, 0.5], ["Pu", "2d", 0, 0.5, 0.5], ["Se", "4i", 0.2378, 0, 0.7023], ["Se", "8j", 0.2321, 0.3356, 0.7015]], "relaxed_in": "r²SCAN+rVV10", "starting_structure": "a calculated one from the Alexandria database"}, "ground_state": {"method": "r²SCAN+rVV10", "program": "dft", "energy_above_hull_meV_per_atom": 0, "magnetic_order": "ferromagnetic", "kind_of_order_is_decided_in_this_method": false}, "notes_on_the_results": {"notes": ["Every transition is moved up by 2.37 eV, which makes the least direct gap 2.79 eV, as in HSE06. The band gap in HSE06 is 2.45 eV, and without phonons nothing is absorbed between the two.", "The transition across r²SCAN+rVV10's least direct gap, at a point near k = (0.29, 0, 0.21), is forbidden or nearly so: its Kane energy 2|p|²/m is under 0.01 eV. No transition at that point up to 3.0 eV higher has a mean Kane energy of 1 eV.", "Some polarisation reaches 1 per μm at 2.79 eV, but from 3.00 to 3.34 eV none does, and only at 3.87 eV do they all. The first polarisation lies along a and the last nearly perpendicular to the ab plane, 80° apart. In between, the strongest absorption falls back to 0.00 per μm, at 3.15 eV.", "Up to 10 eV, the mean ε₂, smoothed by 0.1 eV, has peaks of 1.7 at 4.7 eV, 5.8 at 6.2 eV and 7.2 at 8.8 eV.", "The mean index rises by 0.0594 from 656 to 486 nm, for an Abbe number of 19.1, which doesn't count, since with phonons the crystal would absorb some of that light across its indirect gap.", "Sunlight (AM1.5G) offers 6.8 mA/cm² above the band gap of 2.45 eV, of which a film 500 nm thick on a mirror, with no reflection at its front, absorbs 1.6 by direct transitions. With only the radiative loss of a perfect absorber with that gap, a film's efficiency would be 3.2%. With so indirect a gap a real film also absorbs with a phonon's help, as silicon does, and could be far more efficient. That is as uncertain as the absorption near the edge.", "The shift exceeds the gap that it corrects, so the strength of the absorption near the edge is uncertain. Where that absorption is strong, the index is uncertain too, even at long wavelengths. In a magnet one shift for all transitions is crude, and those within an ion's own shell, which colour many such crystals, are missing. With Pu, spin–orbit coupling could lower the edge by anything from almost nothing to about 1.2 eV, and no value from this spectrum is corrected for that. If p, d or f levels of Pu form a band edge, spin–orbit coupling mixes them, which can brighten a weak or forbidden transition, though not one that parity forbids, and can shrink the spread between polarisations. r²SCAN+rVV10 misplaces the f levels of Ce and Pu, so the transitions from or to them are unreliable.", "A weaker band lies below the main absorption, and the onset at 1 per μm may be either's.", "The remaining notes are on the crystal's structure and ground state.", "The ground state's moments on plutonium are the spins alone, without the orbital moments that spin–orbit coupling brings. The real moments on plutonium, and their order, may be quite different, or they may vanish.", "The magnetic order is undecided, since the lowest states are too close to rank with confidence."]}, "run_times": {"this_property": ["HSE06 single point with band energies, 2 runs (12 atoms, 3×3×3 k-mesh, bands at 7 k-points, spin-polarised): 6.5 to 6.7 min each on 16 vCPUs (AMD EPYC).", "PBEsol+U single point, 2 runs (12 atoms, 8 k-points, spin-polarised): 41 s to 5.7 min each on 4 vCPUs (Intel Xeon).", "PBEsol+U search for the lowest filling of the orbitals (12 atoms, 8 k-points, spin-polarised, light settings): 3.8 min on 4 vCPUs (Intel Xeon).", "r²SCAN+rVV10 single point with independent-particle optics, 2 runs (12 atoms, 100 k-points, spin-polarised): 5.8 min (1 k-point for the optics, 53 empty bands) and 17 min (104 empty bands, k·p interpolation between the k-points) on 16 vCPUs (Intel Xeon).", "Together these used 10 vCPU-hours."]}}